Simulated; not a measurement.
{"formula": "Ti2NbGa", "space_group": "Cmcm", "property": "optical response and colour of a metal", "method": {"name": "r²SCAN", "program": "dft", "known_error": "In our tests on 21 metals, its reflectance near 633 nm missed the measured one by 4 percentage points in the median, but by 19 to 28 in copper, TiN and AuAl₂, and in an earlier test by 38 in VN."}, "notes": ["The spectrum is that of independent particles, without local fields or spin–orbit coupling. The free electrons' damping isn't calculated, but taken as 0.1 eV. The transitions between bands are smeared by 0.1 eV, and their lifetimes, which would smooth peaks and dips, are left out.", "A reflectance is a flat surface's at normal incidence, and the colour is that of its mirror reflection in daylight. They and ε are means over polarisations. The film is free-standing and has that mean ε, and the sunlight is AM1.5G. The sphere is far smaller than the wavelength, and a value for a range is a mean over photon energy.", "The lowest plasmon is taken as the first energy at which ε₁ rises through zero with an ε₂ under 2, or under 5 if that zero is sharp. The strongest peak of energy loss can lie far higher. Over 8 eV ε₁ often grazes zero, so the plasmon can be many eV wide, and another zero could have counted. Its energy hasn't been tested against measurement."], "values": {"unscreened_plasma_energy_of_free_electrons_eV": 3.13, "least_unscreened_plasma_energy_over_polarisations_eV": 3.02, "polarisation_of_plasmon_and_onset": "none, as they are those of the mean ε", "lowest_plasmon_eV": 18.51, "interband_onset_eV": null, "reflectance_percent": {"450 nm": 52, "550 nm": 54, "633 nm": 54, "650 nm": 54}, "permittivity_at_633_nm": {"ε1": 2.5, "ε2": 23}, "interband_ε2": {"0.5 eV": 96, "0.75 eV": 66, "1 eV": 39, "1.25 eV": 29, "1.5 eV": 27, "2 eV": 23, "3 eV": 18, "5 eV": 9.3}, "colour_CIELAB": {"L*": 79, "a*": -1, "b*": 2, "C*": 2}, "sunlight_absorbed_by_an_opaque_piece_percent": 41, "daylight_through_a_10_nm_film_percent": 20, "width_of_hyperbolic_range_eV": 0.0, "absorption_of_a_small_sphere_in_water_um2_per_um3": {"400 to 700 nm": 12, "700 to 1350 nm": 4.9}, "mean_interband_ε2_from_800_to_2500_nm": 48}, "structure": {"cell": {"a": 6.038, "b": 9.35, "c": 4.639}, "sites": [["Ti", "8g", 0.2348, 0.1003, 0.25], ["Nb", "4c", 0, 0.3648, 0.25], ["Ga", "4c", 0, 0.8378, 0.25]], "relaxed_in": "r²SCAN", "starting_structure": "a calculated one, made by putting other elements into a structure from the Materials Project or the Crystallography Open Database and relaxing it with the learned potential PET-OMat"}, "ground_state": {"method": "r²SCAN", "program": "dft", "energy_above_hull_meV_per_atom": 0, "magnetic_order": "none"}, "notes_on_the_results": {"notes": ["The free electrons' plasma energy is 3.13 eV (3.2 along a, 3.0 along b and 3.2 along c). The mean ε₁ first rises through zero at 1.37 eV, but with an ε₂ of 28 that is too damped to count as a plasmon. The lowest zero that is sharp, or has little loss, is the plasmon at 18.51 eV.", "The mean ε₂ of the transitions between bands is already over 1 at 0.3 eV, the lowest energy that is looked at, so no onset is given. A clear window, in which it stays under 1 just above the plasmon, is looked for only where the plasmon lies under 5 eV.", "At 633 nm, by axis, ε is 4.4 + 21i along a, −0.40 + 25i along b and 3.5 + 23i along c. Depending on the polarisation, it reflects 52% along a, 57% along b and 54% along c, a contrast of 6 points by the unrounded values.", "The absorption of a small sphere of it in water has no strong, clear peak between 0.5 and 5 eV, but rises to 58 μm² per μm³ by 5 eV. The sphere's plasmon needs ε₁ near −3.5 and a small ε₂.", "From 2.36 eV to 3.19 eV, ε₁ is negative for one polarisation and positive for another, and that is the widest of several such stretches. But to count as hyperbolic it has to be larger in size than ε₂ in both, and no such range is 0.05 eV wide. Within that stretch it comes nearest at 2.78 eV, where ε is 1.7 + 20i along a, 1.3 + 16i along b and −1.5 + 17i along c."]}, "run_times": {"this_property": ["r²SCAN single point with independent-particle optics (8 atoms, 504 k-points, 70 empty bands, k·p interpolation between the k-points): 16 min on 4 vCPUs (AMD EPYC)."]}}